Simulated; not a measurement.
{"formula": "Sr2CuFeO3S", "space_group": "P4/nmm", "property": "infrared spectrum", "method": {"name": "r²SCAN, from the harmonic vibrations at Γ and the Born charges, with those charges from Berry phases, and with the electronic permittivity in PBEsol+U (U = 3.5 eV on Fe)", "program": "dft", "known_error": "In our tests of r²SCAN on 200 measured infrared and Raman lines of 41 crystals, half of the frequencies were within 1.6% and nine in ten within 7%, soft ones worst, but no intensity was compared with a measurement; none of those tests was on a magnet."}, "notes": ["By symmetry, the optical modes are 6A1g + 2B1g + 8Eg, seen in Raman spectra alone; 6A2u + 7Eu, seen in infrared spectra alone; and B2u, seen in neither.", "Only a few kinds of bond are examined in naming a mode's motion, so it may also stretch others.", "The magnetic order has less symmetry than the atoms, and the modes are averaged over its domains, so any splitting that it causes is left out.", "The lines are at their harmonic, transverse frequencies. Stability away from Γ wasn't calculated. Intensities are areas, averaged over directions and for a mole of the formula as it's written. A relative one has the largest as 100, and is null where symmetry forbids the line. Brackets give the direction of the field that is absorbed. Only the main shares of the kinetic energy are given.", "The remaining notes are on the crystal's structure and ground state.", "r²SCAN can choose the wrong magnetic order, or give one to a crystal that really has none."], "caution": "Some of these results are doubtful; see the notes after them.", "structure": {"origin_choice": 2, "cell": {"a": 3.883, "c": 15.69}, "sites": [["Sr", "2c", 0.25, 0.25, 0.1842], ["Sr", "2c", 0.25, 0.25, 0.4118], ["Cu", "2a", 0.75, 0.25, 0], ["Fe", "2c", 0.25, 0.25, 0.6897], ["O", "2c", 0.25, 0.25, 0.5687], ["O", "4f", 0.75, 0.25, 0.2884], ["S", "2c", 0.25, 0.25, 0.9102]], "relaxed_in": "r²SCAN", "starting_structure": "a calculated one from the Materials Project"}, "values": {"infrared_active_lines": 13, "strongest_line_cm-1": 301, "its_intensity_km_per_mol": 2036, "total_intensity_km_per_mol": 5566, "highest_polar_longitudinal_frequency_cm-1": 663, "lines": [{"frequency_cm-1": 58, "symmetry": "Eu (⊥ c)", "relative_intensity": 0, "raman_active": false, "kinetic_energy": "Cu 67%, Sr 19%"}, {"frequency_cm-1": 59, "symmetry": "Eg", "relative_intensity": null, "raman_active": true, "kinetic_energy": "Sr 57%, Fe 18%"}, {"frequency_cm-1": 86, "symmetry": "Eg", "relative_intensity": null, "raman_active": true, "kinetic_energy": "Cu 74%"}, {"frequency_cm-1": 89, "symmetry": "A2u (∥ c)", "relative_intensity": 0, "raman_active": false, "kinetic_energy": "Cu 57%, Sr 21%"}, {"frequency_cm-1": 95, "symmetry": "B1g", "relative_intensity": null, "raman_active": true, "kinetic_energy": "Cu 100%"}, {"frequency_cm-1": 103, "symmetry": "Eu (⊥ c)", "relative_intensity": 4, "raman_active": false, "kinetic_energy": "Sr 83%"}, {"frequency_cm-1": 113, "symmetry": "Eg", "relative_intensity": null, "raman_active": true, "kinetic_energy": "Sr 92%"}, {"frequency_cm-1": 116, "symmetry": "A1g", "relative_intensity": null, "raman_active": true, "kinetic_energy": "Sr 59%, Fe 21%, O 17%"}, {"frequency_cm-1": 160, "symmetry": "Eu (⊥ c)", "relative_intensity": 7, "raman_active": false, "kinetic_energy": "O 39%, Sr 22%, Fe 22%"}, {"frequency_cm-1": 168, "symmetry": "A2u (∥ c)", "relative_intensity": 6, "raman_active": false, "kinetic_energy": "Sr 45%, S 26%, Cu 21%"}, {"frequency_cm-1": 169, "symmetry": "Eg", "relative_intensity": null, "raman_active": true, "kinetic_energy": "Fe 35%, O 33%, Sr 31%"}, {"frequency_cm-1": 175, "symmetry": "Eu (⊥ c)", "relative_intensity": 30, "raman_active": false, "kinetic_energy": "S 67%, Sr 22%"}, {"frequency_cm-1": 184, "symmetry": "A1g", "relative_intensity": null, "raman_active": true, "kinetic_energy": "Sr 84%"}, {"frequency_cm-1": 189, "symmetry": "A2u (∥ c)", "relative_intensity": 15, "raman_active": false, "kinetic_energy": "Sr 60%, Fe 16%"}, {"frequency_cm-1": 210, "symmetry": "A1g", "relative_intensity": null, "raman_active": true, "kinetic_energy": "Sr 47%, Fe 41%"}, {"frequency_cm-1": 223, "symmetry": "A2u (∥ c)", "relative_intensity": 0, "raman_active": false, "kinetic_energy": "S 37%, Fe 29%, Sr 24%"}, {"frequency_cm-1": 226, "symmetry": "Eu (⊥ c)", "relative_intensity": 6, "raman_active": false, "kinetic_energy": "O 65%, Fe 30%"}, {"frequency_cm-1": 237, "symmetry": "Eg", "relative_intensity": null, "raman_active": true, "kinetic_energy": "S 85%"}, {"frequency_cm-1": 249, "symmetry": "Eg", "relative_intensity": null, "raman_active": true, "kinetic_energy": "O 77%, Fe 18%"}, {"frequency_cm-1": 262, "symmetry": "B1g", "relative_intensity": null, "raman_active": true, "kinetic_energy": "O 100%"}, {"frequency_cm-1": 262, "symmetry": "B2u", "relative_intensity": null, "raman_active": false, "kinetic_energy": "O 100%"}, {"frequency_cm-1": 285, "symmetry": "A1g", "relative_intensity": null, "raman_active": true, "kinetic_energy": "S 94%"}, {"frequency_cm-1": 301, "symmetry": "Eu (⊥ c)", "relative_intensity": 100, "raman_active": false, "kinetic_energy": "O 77%, Fe 22%"}, {"frequency_cm-1": 301, "symmetry": "Eg", "relative_intensity": null, "raman_active": true, "kinetic_energy": "O 77%, Fe 21%"}, {"frequency_cm-1": 406, "symmetry": "A2u (∥ c)", "relative_intensity": 28, "raman_active": false, "kinetic_energy": "O 71%, Fe 25%"}, {"frequency_cm-1": 453, "symmetry": "A1g", "relative_intensity": null, "raman_active": true, "kinetic_energy": "O 87%"}, {"frequency_cm-1": 543, "symmetry": "Eu (⊥ c)", "relative_intensity": 44, "raman_active": false, "kinetic_energy": "O 96%", "motion": "stretches Fe–O"}, {"frequency_cm-1": 543, "symmetry": "Eg", "relative_intensity": null, "raman_active": true, "kinetic_energy": "O 96%", "motion": "stretches Fe–O"}, {"frequency_cm-1": 612, "symmetry": "A2u (∥ c)", "relative_intensity": 32, "raman_active": false, "kinetic_energy": "O 90%", "motion": "stretches Fe–O"}, {"frequency_cm-1": 628, "symmetry": "A1g", "relative_intensity": null, "raman_active": true, "kinetic_energy": "O 85%", "motion": "stretches Fe–O"}]}, "ground_state": {"method": "r²SCAN", "program": "dft", "energy_above_hull_meV_per_atom": 0, "magnetic_order": "antiferromagnetic"}, "notes_on_the_results": {"notes": ["HSE06 gave no electronic permittivity. The response to a field didn't converge with the k-points of our usual mesh, and no finer one was run. So PBEsol stood in for HSE06, with a U of 3.5 eV on Fe. In our tests PBEsol+U's value was 8 to 34% above HSE06's in seven magnets, and 81% in one with a narrow gap, so it doesn't compare well with another crystal's in HSE06.", "The Born charges, as means over directions and each element's atoms, are 2.60 for Sr, 0.74 for Cu, 3.72 for Fe, −2.56 for O and −1.98 for S. A line's dipole needn't follow from the mean Born charges, since their principal values run from 0.35 to 0.93 for Cu, from 2.86 to 4.15 for Fe and from −3.81 to −1.80 for O.", "The remaining notes are on the crystal's structure and ground state.", "Without a U, the gap in r²SCAN of a compound with moments on an open d shell can be several times too narrow."]}, "run_times": {"this_property": ["r²SCAN finite-difference Γ-point phonons with their ground state (32 atoms, 50 k-points, spin-polarised): 36 min on 16 vCPUs (AMD EPYC).", "r²SCAN single point with Berry-phase polarisation, 21 runs (32 atoms, 147 k-points, spin-polarised): 4.1 to 12 min each on 16 vCPUs (AMD EPYC), summing to 2.7 h.", "HSE06 single point (32 atoms, 16 k-points, spin-polarised): 81 s on 16 vCPUs (AMD EPYC).", "HSE06 DFPT permittivity and Born charges with their ground state (32 atoms, 16 k-points, spin-polarised): 33 min on 32 vCPUs (AMD EPYC).", "PBEsol+U single point (32 atoms, 18 k-points, spin-polarised): 28 s on 4 vCPUs (AMD EPYC).", "PBEsol+U single point (32 atoms, 100 k-points, spin-polarised): 38 s on 16 vCPUs (AMD EPYC).", "PBEsol+U single point with band energies, 4 runs (32 atoms, 100 k-points, spin-polarised): from 23 s (bands at 10 k-points) to 43 s (bands at 66 k-points) on 16 vCPUs (AMD EPYC), summing to 2.1 min.", "PBEsol+U DFPT permittivity and Born charges with their ground state (32 atoms, 50 k-points, 144-point k-mesh for the field's response in a reduced basis, spin-polarised): 12 min on 32 vCPUs (AMD EPYC).", "Together these used 78 vCPU-hours."]}}